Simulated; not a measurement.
{"formula": "Ca2InAlF8", "space_group": "P2/m", "property": "Bader charges", "method": {"name": "r²SCAN, with Bader's analysis of the density", "program": "our DFT code", "known_error": "In our tests on over 100 crystals, our DFT code's and VASP's mean charges of an element differed by 0.01 e in the median, and by about 0.3 e at most, in perchlorates, where our DFT code's match a calculation with all the electrons."}, "notes": ["A Bader charge is not an oxidation state: in a salt it's usually smaller, and in an alloy it also counts how the atoms share the space.", "Our own script averages the atoms' charges, and gives any maximum of the density on a bond between two like atoms of a non-metal or metalloid to those atoms.", "The remaining notes are on the crystal's structure and ground state.", "The gap of a halide in r²SCAN is typically 25 to 35% too narrow, by our tests."], "values": {"mean_charges_e": {"Ca": 1.7, "In": 0.95, "Al": 2.64, "F": -0.88}, "mean_basin_volumes_Å3": {"Ca": 12.6, "In": 26.5, "Al": 3.1, "F": 15.5}}, "structure": {"cell": {"a": 4.91, "b": 7.286, "c": 4.988, "beta": 90.58}, "sites": [["Ca", "2i", 0, 0.2583, 0], ["In", "1g", 0.5, 0, 0.5], ["Al", "1h", 0.5, 0.5, 0.5], ["F", "2m", 0.2268, 0, 0.8987], ["F", "2n", 0.244, 0.5, 0.7773], ["F", "4o", 0.3043, 0.326, 0.3283]], "relaxed_in": "r²SCAN", "starting_structure": "a calculated one from the Alexandria database"}, "ground_state": {"method": "r²SCAN", "program": "our DFT code", "energy_above_hull_meV_per_atom": 118, "magnetic_order": "none"}, "run_times": {"this_property": ["Our DFT code, r²SCAN single point with Bader charges (12 atoms, 216 k-points): 20 s on 4 vCPUs (AMD EPYC)."]}}